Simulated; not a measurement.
{"material": "A free film of zinc blende (F-43m) ZnO with (110) faces, 7 layers of cations thick, at its crystal's own lattice, bare", "series": ["A free film of zinc blende (F-43m) ZnO with (110) faces, at its crystal's own lattice, bare. What changes is the thickness.", "A free film of a compound in the phase zinc blende (F-43m) with (110) faces, 7 layers of cations thick, at its crystal's own lattice, bare. What changes is the compound."], "method": "Plane-wave PAW DFT in VASP 6.6.1, with static nuclei and a 600 eV cutoff, on a neutral periodic film of Zn7O7 with 14 Å of vacuum and a dipole correction. It was cut from the crystal's r²SCAN+rVV10 structure (indexed on a cell of 4.545, 4.545 and 4.545 Å at 90.0°, 90.0° and 90.0°), with a face of 3.214 × 4.545 Å at 90.0°. Energies are on a 5×2 k-mesh that is shifted off Γ. Levels are on a 6×4 one with Γ, which can miss a band's edge, and so are HSE06's energies, as differences from r²SCAN+rVV10's. One-shot HSE06 is HSE06's energy and levels on r²SCAN+rVV10's orbitals, without self-consistency. There is no vibrational energy, substrate or electrode. The learned potential PET-MAD, with an electrostatic term of ours, relaxed 134 arrangements of a face on 1 cut between the layers of cations, with the inside held, and then 10 whole films. With its steps, r²SCAN+rVV10 relaxed 1 structure. No larger cell was searched, and no other phase unless the film fell into it. Every atom was free, with no symmetry. The other functionals' values are single points on that structure and on its crystal's. By our own marks, a film keeps its phase if at most a twentieth of its middle layers' bonds break, as few are new, and as vectors they lie within 0.35 Å of the crystal's on average. A bond that moves by over 1.2 Å counts as broken.", "known_errors": ["r²SCAN+rVV10's bare surface energies, as means over Wulff shapes, against 17 measured on oxides, nearly all by calorimetry on powders: 28% off on average (our mark is 25%), and 7 are too large in size; the changes between them are 79% off (mark 50%), and 37 of 49 go the right way. This missed our marks. The measurements disagree too: monoclinic ZrO2 has 3.45 J/m² by its heat of solution (Radha et al., 2009), and 1.93 by that of adsorbing water (Drazin and Castro, 2015).", "r²SCAN+rVV10's shifts of the outer atoms, against 18 from diffraction on TiO2, Al2O3, MgO and ZnO: 64% off on average (our mark is 40%), and 12 are too large in size; 16 of 18 have the right sign. This missed our marks.", "The crystals' ionisation energies in HSE06, one-shot or self-consistent, against 9 from photoemission on oxides and GaN: 7% off on average (our mark is 10%), and 3 are too large in size; the changes between them are 71% off (mark 50%), and 24 of 27 go the right way. This missed our marks.", "A search with twice the effort, from another seed, found a lower form, by over 0.02 J/m², in 0 of 40 bare films that keep their phase. The largest gain was 0.00 J/m², or 0% of their mean surface energy.", "The records give the forms so found, but a film with no such start may have missed as much.", "In PBEsol, Quantum ESPRESSO's energies for each area differ from VASP's by 1.1% on average, in 82 of our bare films.", "On average over the 27 of our bare ZnO films that had both, one-shot HSE06 differs from self-consistent HSE06 by 0.4% in the energy for each area, +0.32 eV (+5.0%) in the ionisation energy and +0.09 eV (+3.4%) in the gap."], "thickness_at_the_crystal's_density_nm": 1.12, "r²SCAN+rVV10_phase": "Of the 20 bonds that its middle has as cut, it has broken 0, and it has made 0 new. As vectors they lie 0.06 Å from the crystal's. The coordination there is 4.0. So it keeps its phase.", "energies": {"about": "The film's energy over that of its crystal, for the area of its two faces, so it's their mean.", "surface_energy_J_per_m2": {"r²SCAN+rVV10": 1.34, "r²SCAN": 1.157, "PBEsol": 1.038, "LDA": 1.2, "one-shot HSE06": 1.029, "HSE06": 1.026, "spread_as_percent_of_the_main_value": 23}, "the_compound's_usual_phase": "wurtzite (P6₃mc)", "the_film's_energy_over_that_phase's_crystal_meV_per_cation": {"r²SCAN+rVV10": 366.3, "r²SCAN": 319.0, "PBEsol": 284.2, "LDA": 325.8, "one-shot HSE06": 290.8, "HSE06": 289.8}, "its_own_crystal's_part_of_that_meV_per_cation": {"r²SCAN+rVV10": 17.1, "r²SCAN": 17.6, "PBEsol": 13.9, "LDA": 13.2, "one-shot HSE06": 22.6, "HSE06": 22.5}}, "r²SCAN+rVV10_stress": {"about": "The film's stress beyond its crystal's, as the mean of its two faces. It's positive where a face would shrink, and x is along the cell's first axis.", "surface_stress_N_per_m": {"xx": -1.48, "yy": -0.1, "xy": 0.0}}, "levels_eV": {"the_top's_vacuum_over_the_bottom's": {"r²SCAN+rVV10": 0.0, "r²SCAN": 0.0, "PBEsol": 0.0, "LDA": 0.0, "HSE06": 0.0}, "about_the_edges": "Against the vacuum beside each face. The film's own edges are its last filled and first empty levels, wherever in the film they lie. The crystal's edges are those of the bulk, placed by the mean potential at the middle layers' cations, so they leave out surface states and confinement.", "the_film's_own_edges": {"r²SCAN+rVV10": {"top": {"ionisation_energy": 6.11, "electron_affinity": 4.68}, "bottom": {"ionisation_energy": 6.11, "electron_affinity": 4.68}, "gap": 1.43}, "one-shot HSE06": {"top": {"ionisation_energy": 7.18, "electron_affinity": 4.44}, "bottom": {"ionisation_energy": 7.18, "electron_affinity": 4.44}, "gap": 2.75}, "HSE06": {"top": {"ionisation_energy": 6.91, "electron_affinity": 4.22}, "bottom": {"ionisation_energy": 6.91, "electron_affinity": 4.22}, "gap": 2.69}}, "the_crystal's_edges": {"r²SCAN+rVV10": {"top": {"ionisation_energy": 6.23, "electron_affinity": 5.15}, "bottom": {"ionisation_energy": 6.23, "electron_affinity": 5.15}, "gap": 1.08}, "one-shot HSE06": {"top": {"ionisation_energy": 7.28, "electron_affinity": 4.83}, "bottom": {"ionisation_energy": 7.28, "electron_affinity": 4.83}, "gap": 2.45}, "HSE06": {"top": {"ionisation_energy": 7.02, "electron_affinity": 4.63}, "bottom": {"ionisation_energy": 7.03, "electron_affinity": 4.63}, "gap": 2.4}}}, "r²SCAN+rVV10_structure": {"about": "Coordinations are Hoppe's effective ones, with their weighted bond lengths. An anion's charge is Bader's, with its hydrogens'. A face's anions are those down to 1.2 Å under its outer layer of cations.", "space_group_within_0.05_A": "Pmm2", "its_cut_leaves_two_like_faces": true, "the_crystal": {"coordination": 4.0, "bond_A": 1.968, "bader_charge_e": 1.26, "anions": ["1 O on 4 cations at 1.97 Å, -1.26 e"]}, "layers_of_cations_from_the_top": {"coordination": [2.9, 4.0, 4.0, 4.0, 4.0, 4.0, 2.9], "bond_A": [1.877, 1.968, 1.971, 1.969, 1.971, 1.968, 1.877], "bader_charge_e": [1.22, 1.25, 1.25, 1.26, 1.25, 1.25, 1.22]}, "spacings_between_them_A": [1.33, 1.673, 1.59, 1.59, 1.673, 1.33], "their_changes_from_the_crystal's_percent": [-17.2, 4.1, -1.1, -1.1, 4.1, -17.2], "each_face's_anions_and_any_foreign_ones_inside": {"top": ["1 O on 3 cations at 1.89 Å, -1.21 e"], "bottom": ["1 O on 3 cations at 1.89 Å, -1.21 e"]}, "cell_A": [[3.214, 0.0, 0.0], [0.0, 4.545, 0.0], [0.0, 0.0, 23.7]], "fractional_positions": {"O": "0.4976 0.7616 0.7038; 0.9984 0.2585 0.6356; 0.4993 0.7560 0.5682; 0.9998 0.2585 0.5000; 0.5003 0.7559 0.4318; 0.0010 0.2583 0.3645; 0.5016 0.7614 0.2962", "Zn": "0.9976 0.9571 0.6938; 0.4984 0.5051 0.6377; 0.9993 0.0064 0.5671; 0.4998 0.5094 0.5000; 0.0003 0.0062 0.4329; 0.5009 0.5048 0.3623; 0.0017 0.9568 0.3062"}}, "run_times": ["a crystal's r²SCAN+rVV10 relaxation in VASP, with steps from PET-MAD, 2 runs (2 to 4 atoms): 262 to 283 s each on 8 vCPUs (AMD EPYC).", "a search of the faces with the learned potential PET-MAD, 2 runs (14 atoms): 47 to 81 s each on 16 vCPUs (AMD EPYC, Intel Xeon).", "a film's r²SCAN+rVV10 relaxation in VASP, with steps from PET-MAD (14 atoms): 373 s on 8 vCPUs (AMD EPYC).", "a film's single points in VASP, in r²SCAN+rVV10, r²SCAN, PBEsol and the LDA, with Bader's charges by critic2 (14 atoms): 423 s on 8 vCPUs (AMD EPYC).", "a film's one-shot HSE06 single point in VASP, after one in r²SCAN+rVV10 (14 atoms): 242 s on 16 vCPUs (AMD EPYC).", "a film's HSE06 single point in VASP, after one in r²SCAN+rVV10 (14 atoms): 1,168 s on 32 vCPUs (AMD EPYC).", "a crystal's single points in VASP, in r²SCAN+rVV10, r²SCAN, PBEsol and the LDA, with Bader's charges by critic2, 3 runs (2 to 4 atoms): 149 to 258 s each on 8 vCPUs (AMD EPYC).", "a crystal's one-shot HSE06 single point in VASP, after one in r²SCAN+rVV10, 3 runs (2 to 4 atoms): 121 to 370 s each on 8 vCPUs (AMD EPYC, Intel Xeon).", "a crystal's HSE06 single point in VASP, after one in r²SCAN+rVV10, 2 runs (2 atoms): 2,282 to 2,350 s each on 16 vCPUs (AMD EPYC, Intel Xeon).", "a crystal's HSE06 single point in VASP, after one in r²SCAN+rVV10 (4 atoms): 2,383 s on 32 vCPUs (AMD EPYC)."]}